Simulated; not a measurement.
{"formula": "LaSF", "space_group": "P4/nmm", "property": "relaxed structure and formation energy", "method": {"name": "r²SCAN", "program": "dft", "known_error": "On oxides and halides in our tests, it missed measured formation enthalpies by 0.07 eV per atom and volumes by 1% on average. Its competing phases and elements may have used any of our builds. Put on one zero, their energies agreed within 0.13 meV per atom in nine of ten, but about one magnetic run in fifty ended in another state."}, "notes": ["A learned potential took the relaxation's first steps, and DFT finished it. No distortion of lower symmetry was looked for, except any that an order of spins or orbitals brings, so the crystal may be unstable against one.", "The hull is built from a list of measured and predicted phases of these elements, in the same method. Most of those were relaxed by a learned potential and then loosely by DFT, which in a few left the potential's cell as it was.", "The formation energy is relative to double hcp La, orthorhombic S₈ and F₂ molecules.", "The gap in r²SCAN is typically 20 to 30% too narrow, by our tests."], "caution": "Some of these results are doubtful; see the notes after them.", "values": {"formation_energy_eV_per_atom": -3.458, "energy_above_hull_meV_per_atom": 0, "cohesive_energy_eV_per_atom": 6.05, "band_gap_eV": 1.87, "gap_is_direct": true, "least_direct_gap_eV": 1.87, "density_g_per_cm3": 5.5, "volume_Å3_per_atom": 19.1, "magnetic_order": "none", "dimensions_of_bonding": 3, "is_polar": false, "nearest_neighbours_Å": {"La–F": 2.58, "La–S": 2.94}, "neighbours": {"La": "4 F at 2.58 Å and 5 S (1 at 2.94 and 4 at 2.98 Å)", "S": "5 La (1 at 2.94 and 4 at 2.98 Å)", "F": "4 La at 2.58 Å"}, "lowest_mixture_of_other_formulas": [{"formula": "La2SF4", "space_group": "R-3m", "share_of_atoms": 0.583, "formation_energy_eV_per_atom": -4.058, "structure_is_from": "OQMD"}, {"formula": "La2S3", "space_group": "Pnma", "share_of_atoms": 0.417, "formation_energy_eV_per_atom": -2.517, "structure_is_from": "the Materials Project"}], "energy_above_that_mixture_meV_per_atom": -42}, "measured": ["Measured at an unlisted temperature: a = 4.044 Å and c = 7.004 Å (Schleid, Zeitschrift für anorganische und allgemeine Chemie 625, 1700, 1999; COD 1521890). The relaxed volume is 0.1% larger. In the measured cell, the relaxed fractional coordinates put every atom within 0.01 Å of its measured place.", "The measured optical gap is 2.8 eV, at an unstated temperature, taken here to be of the form with space group P4/nmm (quoted by Tomczak et al., arXiv:1301.0630, 2013).", "Measured: band gap 2.8 eV (optical absorption edge).", "Measured: band gap 2.71 eV (powder, diffuse reflectance).", "Measured: density 5.581 g/cm³ (tetragonal PbFCl type, X-ray density).", "Measured: density 5.54 g/cm³ (tetragonal PbFCl type, X-ray density).", "Measured: optical gap 3.0 eV (tetragonal, PbFCl type, diffuse reflectance).", "Measured: volume 18.96 Å³/atom (diffraction).", "Measured: volume 19.09 Å³/atom (diffraction)."], "structure": {"origin_choice": 2, "cell": {"a": 4.055, "c": 6.972}, "sites": [["La", "2c", 0.25, 0.25, 0.2299], ["S", "2c", 0.25, 0.25, 0.6517], ["F", "2a", 0.75, 0.25, 0]], "relaxed_in": "r²SCAN", "before_relaxation": {"source": "a measured one from the Crystallography Open Database", "space_group": "P4/nmm", "origin_choice": 2, "cell": {"a": 4.044, "c": 7.004}, "sites": [["La", "2c", 0.25, 0.25, 0.23], ["S", "2c", 0.25, 0.25, 0.6504], ["F", "2a", 0.75, 0.25, 0]]}}, "notes_on_the_results": {"notes": ["Through its 5 S and 4 F, La shares faces with 4 La, edges with 8 La, and corners with 4 La.", "Learned potentials relaxed some other structures of this formula and put them higher, and DFT didn't calculate them, so one may still be lower. The nearest are in space groups P6_3/mmc and R-3m, and are estimated to lie about 40 and 115 meV per atom higher.", "The relaxed crystal is itself among the listed phases, one from the Materials Project, and the Materials Project or the COD lists a sample in its space group.", "No moments survive from a start with parallel spins.", "The band gap is direct, at Γ."]}, "run_times": {"relaxation_and_ground_state": ["r²SCAN single point, 2 runs (6 atoms): 7 s (384 k-points) and 9 s (72 k-points, spin-polarised) on 4 vCPUs (AMD EPYC).", "r²SCAN relaxation (6 atoms, 72 k-points, 5 steps): 7 s on 4 vCPUs (AMD EPYC).", "r²SCAN single point with band energies, 2 runs (6 atoms, 72 k-points): 5 s (bands at 3 k-points) and 7 s (bands at 70 k-points) on 4 vCPUs (AMD EPYC).", "Together these used 2.3 vCPU-minutes."]}}